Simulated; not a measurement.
{"title": "Selective deposition: Ru(tmm)(CO)₃ [tricarbonyl(trimethylenemethane)ruthenium] on a layer of the inhibitor hexyne [3-hexyne] on amorphous MoO₃ with 4.1 OH per nm² (a model of molybdenum's native oxide)", "layer": {"each_molecule_binds_by": "hexyne + H* → C₆H₁₁*", "molecules_in_the_full_cell": 4, "molecules_per_nm2": 2.7, "note": "The layer is taken as given here, whether or not it would form and last at a process's temperature."}, "notation": "A star marks what is bound to the surface, and an inhibitor's group is written as its formula in square brackets.", "series": [{"series": "Selective deposition: Ru(tmm)(CO)₃ [tricarbonyl(trimethylenemethane)ruthenium] on a layer of hexyne [3-hexyne] on each surface", "what_changes": "the surface"}, {"series": "Selective deposition: each precursor on a layer of hexyne [3-hexyne] on amorphous MoO₃ with 4.1 OH per nm² (a model of molybdenum's native oxide)", "what_changes": "the precursor"}, {"series": "Selective deposition: Ru(tmm)(CO)₃ [tricarbonyl(trimethylenemethane)ruthenium] on a layer of each inhibitor on amorphous MoO₃ with 4.1 OH per nm² (a model of molybdenum's native oxide)", "what_changes": "the inhibitor"}], "method": {"slab": "The slab is a free film of fixed area, which a learned potential quenched from the melt, gave three split water molecules on top, and annealed. r²SCAN+rVV10 then relaxed it, and found no lower form in three anneals of 2 ps from 600 K. Its lower part is held, and its back is bare. Learned potentials proposed the layer's packing. For this record DFT relaxed all but the 43 held atoms of the slab's 169 (Mo₂₄C₂₄H₄₆O₇₅), in a periodic cell of 13.00 by 13.00 Å at 120° (1.46 nm²) that is 32.5 Å high. Those atoms and that height are the full layer's.", "dft": "Plane-wave PAW DFT, with a cutoff of 540 eV (around which the plane waves fade out), the Γ point alone, Gaussian smearing of 0.01 eV and a dipole correction. Each gas is one molecule in a box, at the same cutoff. Structures were converged on r²SCAN+rVV10's own forces, to 0.05 eV/Å, or at worst 0.1, unless a doubt says otherwise, by our optimiser, in which a learned potential only chooses the next point. Each energy is then a single point with a search for lower electronic states, magnetic ones included. The values in HSE06-D3(BJ), optB88-vdW and rev-vdW-DF2 are such single points on r²SCAN+rVV10's structures, and not those methods' own minima or saddles.", "search": "The structures were proposed by the potential PET-MAD (PET-MAD-S 1.6, learned from r²SCAN without spin), with D3(BJ) added. For binding, the whole precursor was dropped on the layer from up to 32 starts, and the lowest were briefly annealed with the layer. A reaction's own start counts as bound too, unless the potential's way in to it has a hump that would hinder it. A lower start behind such a hump is noted, or listed as a reaction if it binds by over 1.8 eV. Each search's energies count from the lowest, in DFT, of a few forms of the layer alone, among them any lower one that it had itself made. These reactions were searched, unless a note says otherwise: the sort that is fastest on the clean face and up to two others, at the roomiest places that the layer leaves, and the likeliest of a few sorts of attack on the inhibitor. For each, the precursor was lowered into the layer from up to 32 starts, held with its bonds half made, and annealed. The lowest structures were climbed to saddles, or scanned along those bonds. Where the top was low, the precursor was also drawn back out by stages, to look for a higher point on its way in. DFT then converged the best path's top and its products, but didn't follow the path between them. A saddle has a negative curvature in DFT along the reacting bonds, and may have soft unstable motions besides. Where none was reached, the top is a structure that springs held, without the springs' energy, which can lie above or below the true saddle. Where the way in has a top too, the values are for the one whose free energy at 500 K is estimated to be higher, and each rate takes whichever is higher by its own method and temperature. A second learned potential also annealed some of the best structures, and its structure is used where DFT found that clearly lower. A lower pose or path, or another reaction altogether, may exist.", "states": "All of these are r²SCAN+rVV10's, unless a key names another method. An atom's number is its place in the cell, and a bonded neighbour is any atom within about 1.3 times the sum of the covalent radii, which at a saddle can be a mere contact. Energies count from the surface before the step, with any arriving gas far away. A slab's gap and edges are those of the whole thin slab at its k-points, surface states and underside included, so they aren't the material's own. The dipole is the whole cell's, and is positive where its positive end is on top. The room above a site is the mean distance to the inhibitors' nearest heavy atom from points 1.5, 3 and 4.5 Å above it, each counted up to 6 Å. Positions are those of the precursor and the atoms that hold it, with the vacuum along +z.", "rates": "Rates are by transition-state theory, from each named method's energies on r²SCAN+rVV10's structures, with a value for each temperature. The spread is the range of the methods' logarithms. rev-vdW-DF2 and optB88-vdW are close kin, so their agreement shows little. Gases are ideal, with their translation, rigid rotation, symmetry number and spin. Calculated vibrations are r²SCAN+rVV10's harmonic ones, of the whole molecule and of the surface's light atoms that it engages. A small imaginary one counts as real, and any under 50 cm⁻¹ is raised to that. Estimated vibrations come from a rule of ours, which turns a gas's rigid motions into soft vibrations and is fitted to calculated ones, so their prefactors are only typical ones. On 919 calculated states, most of them outside that fit, it misses the free energy's thermal part by 12% on average (about 13-fold in a rate at 280 °C), and by far more with bulky ligands, so it's shifted to match a like calculated state where there is one. For a bulky precursor that is bonded or reacting on an insulator's layer, that shift instead comes from fits of ours to how tightly its structure is held, made on about 4,000 calculated states. With each face left out in turn, they miss those states' thermal part by 5% on average (about threefold in a rate at 250 °C). They're less sure in the most crowded states, and at a top that is no saddle. Every site is taken to cover 0.2 nm², to match the calculated one, to ignore its neighbours and to trap each molecule that strikes it while it's empty. Desorption follows from that by detailed balance. “At once” marks a constant over kT/h, about 10¹³ s⁻¹, where this theory fails and no spread is given. A reaction's rate is how fast an unreacted site is converted for good, if that were its only reaction. A product can fall back until its by-product leaves, or until a further step uses it up, which is assumed to take a second. Only the time that a site spends unreacted is counted, so a rate can exceed that step's. The rate includes the wait for a molecule, so it can't exceed the collisions, and methods that all reach that limit may still differ on the barrier. Tunnelling, other conformers and a weakly bound molecule's free gliding are left out, so the spread isn't the whole error. These are single steps on an ideal face, and not rates of growth."}, "known_errors": ["This method's transition states missed our check against measurements: r²SCAN+rVV10 put 18 of 19, mostly of small molecules on silicon and metals, lower against the gas than experiments do, and was off by 0.38 eV on average (76% of their mean size, or 3.7 decades in a rate at 250 °C), and rev-vdW-DF2 by 0.30 eV (59%). A second check judged r²SCAN+rVV10's mean errors by pass marks that we fixed beforehand. Its measurements are mostly of small molecules, and its desorptions mostly of weakly bound ones, near 200 K. The 55 free-energy barriers to desorption from metals were 22% off, mostly too high, which passes, but is no better than guessing one value for all (rev-vdW-DF2 was 30% off, mostly too low, and misses). Without Au and Ag r²SCAN+rVV10's error is 32%, which would miss. The 31 on bare oxides and graphite were 18% off, which passes (rev-vdW-DF2 was 29% off, and misses). The 20 prefactors of desorption were 1.5 decades off, mostly too high, which only just passes, but is no better than guessing one value for all. The 16 free-energy barriers to a first reaction on metals were 26% off, mostly too low, which misses (rev-vdW-DF2 was 26% off, mostly too low, and misses). The 14 free-energy barriers to a layer's decomposition on metals were 51% off, mostly too high, which misses, and is no better than guessing one value for all (rev-vdW-DF2 was 50% off, and misses). The worst was four times too high, in a perfect layer that left its fragments no free site, and 3 more layers gave no value. The 10 chances that a precursor reacts at a collision were 4.2 decades off, too high in 8, which misses, and is no better than guessing one value for all (rev-vdW-DF2 was 4.0 decades off, too high in 8, and misses). About half of those references are our estimates from the dose that saturates a face, whereas the calculation is for its best site. The 12 chances that H₂ or CH₄ reacts at a collision with a metal were 1.6 decades off, too high in 12, which passes (rev-vdW-DF2 was 1.0 decades off, too high in 10, and passes). The 43 full layers' densities were 27% off, which misses. On metals the outcome was right for 42 of 43 molecules that react on heating, and 18 of 27 that leave whole, which misses. Another 5 of its slowest cases hadn't ended. No rate was checked for a precursor of Mo, Ru or Hf, on a native oxide, or for any precursor on a layer.", "The layer is one packing in a small periodic cell, on an ideal slab, and a missing molecule repeats in every cell. A real layer has a range of gaps, and boundaries and dirt, and can spread aside to make room. A co-reactant can also change it, as by hydrolysing a silane's remaining ligands. So these numbers don't say whether a real film grows. No barrier in a layer has been checked against a measurement.", "Forty cases on layers were searched again, from another seed and with twice the effort. In r²SCAN+rVV10, 76 bound states moved by 0.06 eV on average (5% of the binding), and three were lower by 0.2 to 0.9 eV. 126 reactions' tops moved by 0.15 eV (13% of their mean distance from the gas's level): 12 were lower by 0.2 to 1.3 eV, and 14 higher by 0.2 to 1.0. So the fastest rate at 250 °C moved over a hundredfold on 17 of 75 faces. Both searches share their potentials and their rules for sites, and can miss the same path.", "Outside the rates, energies are electronic ones, extrapolated to no smearing, with no zero-point, thermal or entropy terms and no spin–orbit coupling. They hold for this slab and coverage, and the slab's size wasn't varied for this case.", "These are calculated steps on ideal slabs, and no forecast of whether or where a film grows, even where the methods agree. A rule that we built on such steps called 22 of 50 published cases of selective deposition rightly (44%), where always saying “no selectivity” gets 25."], "doubts": ["This is one patch of 1.5 nm² of one glass, whose sites differ from each other and from other patches'. It has a hollow about 5 Å deep. All of its Mo is Mo(VI), where a real native oxide has lower oxides and the metal beneath it, which can take or give electrons."], "on_the_full_layer": {"doubts": ["Some of these results are doubtful; see the notes after them."], "the_layer_alone": {"room_above_the_roomiest_site_Å": 3.2, "gap_eV": {"r²SCAN+rVV10": 1.07, "HSE06-D3(BJ)": 1.59}, "band_edges_from_the_vacuum_eV": {"r²SCAN+rVV10": {"highest_filled": -5.43, "lowest_empty": -4.36}, "HSE06-D3(BJ)": {"highest_filled": -5.86, "lowest_empty": -4.27}}, "dipole_e_Å": 1.53}, "binding": {"value": {"quantity": "adsorption energy of the whole precursor, which is negative where it binds", "eV": {"r²SCAN+rVV10": -0.54, "HSE06-D3(BJ)": -0.56, "optB88-vdW": -0.71, "rev-vdW-DF2": -0.47}, "agreement": "The slab's 4 methods with dispersion agree on the sign, and span 0.24 eV, or 44% of r²SCAN+rVV10's value."}, "held_by": "no bond or hydrogen bond, going by distances", "shortest_distances_Å": {"its H to the face's O": 2.33}, "height_of_its_Ru_above_the_undisturbed_layer's_highest_heavy_atom_Å": 1.1, "bader_charge_of_the_bound_molecule_e": -0.01, "notes": ["HSE06-D3(BJ)'s values are less sure, since the program warned of the bound precursor and the layer alone (dispersion reference change)."]}, "reactions": [{"sort": "addition of the face's O–H to its tmm ligand and its Ru", "equation": "O–H* + Ru(tmm)(CO)₃ → O–Ru(CO)₃(tmm·H)*"}, {"sort": "loss of its CO to the gas", "equation": "Ru(tmm)(CO)₃ → Ru(tmm)(CO)₂* + CO", "outcome": "DFT converged a saddle. On the way in between the inhibitors, the potential found no hump that lay above both its own top of the reaction and a level 1.1 eV under the gas.", "doubts": ["Some of these results are doubtful; see the notes after them."], "values": [{"quantity": "energy of the saddle, from the layer and the gas apart", "eV": {"r²SCAN+rVV10": 1.41, "HSE06-D3(BJ)": 1.57, "optB88-vdW": 1.16, "rev-vdW-DF2": 1.55}, "agreement": "The slab's 4 methods with dispersion agree on the sign, and span 0.41 eV, or 29% of r²SCAN+rVV10's value."}, {"quantity": "barrier, from the bound precursor to the saddle", "eV": {"r²SCAN+rVV10": 1.94, "HSE06-D3(BJ)": 2.13, "optB88-vdW": 1.87, "rev-vdW-DF2": 2.03}, "agreement": "The slab's 4 methods with dispersion span 0.26 eV, or 13% of r²SCAN+rVV10's value."}, {"quantity": "that top less the same reaction's on the clean face, each from its own reactants apart, in its own cell and at its own best site, which needn't be the same one", "eV": {"r²SCAN+rVV10": 0.62, "HSE06-D3(BJ)": 0.54, "optB88-vdW": 0.68, "rev-vdW-DF2": 0.69}, "agreement": "The slab's 4 methods with dispersion agree on the sign, and span 0.15 eV, or 24% of r²SCAN+rVV10's value."}, {"quantity": "reaction energy with all the products on the surface, from the layer and the gas apart", "eV": {"r²SCAN+rVV10": 1.15, "HSE06-D3(BJ)": 1.29, "optB88-vdW": 0.91, "rev-vdW-DF2": 1.31}, "agreement": "The slab's 4 methods with dispersion agree on the sign, and span 0.40 eV, or 35% of r²SCAN+rVV10's value."}, {"quantity": "reaction energy with its last product in the gas, from the layer and the gas apart", "eV": {"r²SCAN+rVV10": 1.27, "HSE06-D3(BJ)": 1.34, "optB88-vdW": 1.08, "rev-vdW-DF2": 1.35}, "agreement": "The slab's 4 methods with dispersion agree on the sign, and span 0.27 eV, or 21% of r²SCAN+rVV10's value."}], "notes": ["HSE06-D3(BJ)'s values are less sure, since the program warned of the reaction's top, the products on the surface, the surface without what leaves and the layer alone (dispersion reference change)."], "states": [{"state": "the reaction's top", "energy_eV": 1.41, "lengths_Å": {"Ru170–O3": 2.47, "Ru170–C181": 2.74}, "height_of_its_Ru_above_the_undisturbed_layer's_highest_heavy_atom_Å": -1.1, "bonded_neighbours_Å": {"O3": "Mo13 1.73", "Ru170": "C183 1.87, C185 1.88, C172 2.08, C174 2.14, C171 2.26, C173 2.33", "C181": "O182 1.13"}, "bader_charges_e": {"O3": -0.88, "Ru170": 0.92, "C181": 1.16}, "gap_eV": {"r²SCAN+rVV10": 0.64, "HSE06-D3(BJ)": 1.17}, "dipole_e_Å": 1.35}, {"state": "the products on the surface", "energy_eV": 1.15, "lengths_Å": {"Ru170–O3": 2.16, "Ru170–C181": 3.66}, "height_of_its_Ru_above_the_undisturbed_layer's_highest_heavy_atom_Å": -1.0, "bonded_neighbours_Å": {"O3": "Mo13 1.74, Ru170 2.16", "Ru170": "C183 1.87, C185 1.89, C172 2.07, C174 2.16, C171 2.26, C173 2.26, O3 2.16", "C181": "O182 1.13"}, "bader_charges_e": {"O3": -0.92, "Ru170": 0.96, "C181": 1.2}, "gap_eV": {"r²SCAN+rVV10": 0.81, "HSE06-D3(BJ)": 1.4}, "dipole_e_Å": 1.22}, {"state": "the surface without what leaves", "energy_eV": 1.27, "lengths_Å": {"Ru170–O3": 2.15}, "height_of_its_Ru_above_the_undisturbed_layer's_highest_heavy_atom_Å": -1.0, "bonded_neighbours_Å": {"O3": "Mo13 1.74, Ru170 2.15", "Ru170": "C183 1.88, C185 1.88, C172 2.07, C174 2.17, C171 2.26, C173 2.26, O3 2.15"}, "bader_charges_e": {"O3": -0.92, "Ru170": 0.96}, "gap_eV": {"r²SCAN+rVV10": 0.82, "HSE06-D3(BJ)": 1.43}, "dipole_e_Å": 1.2}], "positions_Å": {"the reaction's top": "O3 10.65 5.79 18.56; Mo13 9.41 5.06 17.60; Ru170 11.68 4.95 20.64; C171 13.00 6.77 20.80; C172 13.50 5.59 21.42; C173 13.98 4.55 20.58; C174 12.69 5.12 22.52; H175 12.59 7.55 21.42; H176 13.40 7.07 19.83; H177 14.26 3.60 21.01; H178 14.43 4.81 19.63; H179 12.95 4.17 22.98; H180 12.25 5.85 23.19; C181 12.37 3.48 18.44; O182 12.79 2.44 18.27; C183 10.14 5.80 21.27; O184 9.27 6.34 21.81; C185 10.95 3.24 20.99; O186 10.51 2.24 21.36"}, "notes_on_the_results": {"doubts": ["Its saddle wasn't followed down to the reactants and the products."]}}], "not_searched": ["No attack on the inhibitor was searched, since none of the usual sorts suits it and this precursor.", "The clean face's reaction Ru(tmm)(CO)₃ → C₇H₅O₃Ru* + H*, by C–H scission wasn't searched here."], "rates": {"celsius": [150, 250, 350], "gas_pressure_Pa": 10, "log10_collisions_with_a_site_per_second": [4.2, 4.2, 4.1], "the_whole_molecule": {"vibrations": "estimated", "entropy_of_adsorption_J_per_mol_K_at_250_C_and_1_bar": -184, "desorption": {"log10_rate_constant_per_second": {"r²SCAN+rVV10": [12.5, "at once", "at once"], "rev-vdW-DF2": ["at once", "at once", "at once"], "optB88-vdW": [10.5, 11.8, 12.7], "HSE06-D3(BJ)": [12.3, "at once", "at once"]}}, "log10_share_of_sites_taken_if_it_did_not_react": {"r²SCAN+rVV10": [-8.3, -9.3, -10.0], "rev-vdW-DF2": [-9.0, -9.9, -10.5], "optB88-vdW": [-6.2, -7.7, -8.6], "HSE06-D3(BJ)": [-8.0, -9.1, -9.8], "spread": [2.8, 2.2, 1.9]}}, "reactions": [{"equation": "O–H* + Ru(tmm)(CO)₃ → O–Ru(CO)₃(tmm·H)*"}, {"equation": "Ru(tmm)(CO)₃ → Ru(tmm)(CO)₂* + CO", "vibrations": "estimated", "over_its_transition_state_from_the_bound_molecule": {"log10_prefactor_per_second_at_250_C": 12.8, "arrhenius_activation_energy_eV_at_250_C": {"r²SCAN+rVV10": 1.91, "rev-vdW-DF2": 2.0, "optB88-vdW": 1.84, "HSE06-D3(BJ)": 2.1}, "log10_rate_constant_per_second": {"r²SCAN+rVV10": [-10.0, -5.6, -2.7], "rev-vdW-DF2": [-11.0, -6.4, -3.3], "optB88-vdW": [-9.1, -4.9, -2.1], "HSE06-D3(BJ)": [-12.2, -7.4, -4.2], "spread": [3.1, 2.5, 2.1]}}, "log10_reverse_rate_constant_per_second": {"r²SCAN+rVV10": [9.7, 10.2, 10.6], "rev-vdW-DF2": [9.8, 10.3, 10.7], "optB88-vdW": [9.7, 10.2, 10.6], "HSE06-D3(BJ)": [9.3, 9.9, 10.3], "spread": [0.5, 0.4, 0.4]}, "desorption_of_its_by_product": "at once", "log10_chance_that_a_colliding_molecule_reacts_before_it_leaves": {"r²SCAN+rVV10": [-22.5, -19.1, -16.8], "rev-vdW-DF2": [-24.2, -20.5, -18.0], "optB88-vdW": [-19.6, -16.8, -14.8], "HSE06-D3(BJ)": [-24.4, -20.7, -18.1], "spread": [4.8, 3.9, 3.3]}, "log10_rate_per_site_per_second_if_it_were_the_only_reaction": {"r²SCAN+rVV10": [-18.3, -14.9, -12.7], "rev-vdW-DF2": [-20.0, -16.4, -13.8], "optB88-vdW": [-15.4, -12.6, -10.7], "HSE06-D3(BJ)": [-20.2, -16.5, -14.0], "spread": [4.8, 3.9, 3.3]}}]}, "notes_on_the_results": {"doubts": ["D3's coefficients for Mo switch near these structures, by a step of about 0.17 eV for each such atom, so HSE06-D3(BJ)'s values are less sure."]}}, "on_the_layer_with_one_molecule_missing": {"doubts": ["Some of these results are doubtful; see the notes after them."], "the_layer_alone": {"room_above_the_roomiest_site_Å": 4.0, "gap_eV": {"r²SCAN+rVV10": 1.03, "HSE06-D3(BJ)": 1.72}, "band_edges_from_the_vacuum_eV": {"r²SCAN+rVV10": {"highest_filled": -5.67, "lowest_empty": -4.65}, "HSE06-D3(BJ)": {"highest_filled": -6.19, "lowest_empty": -4.47}}, "dipole_e_Å": 1.25}, "binding": {"value": {"quantity": "adsorption energy of the whole precursor, which is negative where it binds", "eV": {"r²SCAN+rVV10": -0.79, "HSE06-D3(BJ)": -0.82, "optB88-vdW": -1.05, "rev-vdW-DF2": -0.71}, "agreement": "The slab's 4 methods with dispersion agree on the sign, and span 0.34 eV, or 43% of r²SCAN+rVV10's value."}, "held_by": "no bond or hydrogen bond, going by distances", "shortest_distances_Å": {"its H to the face's O": 2.37}, "height_of_its_Ru_above_the_undisturbed_layer's_highest_heavy_atom_Å": -0.1, "bader_charge_of_the_bound_molecule_e": 0.01, "notes": ["HSE06-D3(BJ)'s values are less sure, since the program warned of the bound precursor and the layer alone (dispersion reference change)."]}, "reactions": [{"sort": "addition of the face's O–H to its tmm ligand and its Ru", "equation": "O–H* + Ru(tmm)(CO)₃ → O–Ru(CO)₃(tmm·H)*"}, {"sort": "loss of its CO to the gas", "equation": "Ru(tmm)(CO)₃ → Ru(tmm)(CO)₂* + CO"}], "not_searched": ["No attack on the inhibitor was searched, since none of the usual sorts suits it and this precursor.", "The clean face's reaction Ru(tmm)(CO)₃ → C₇H₅O₃Ru* + H*, by C–H scission wasn't searched here."], "rates": {"celsius": [150, 250, 350], "gas_pressure_Pa": 10, "log10_collisions_with_a_site_per_second": [4.2, 4.2, 4.1], "the_whole_molecule": {"vibrations": "estimated", "entropy_of_adsorption_J_per_mol_K_at_250_C_and_1_bar": -184, "desorption": {"log10_prefactor_per_second_at_250_C": 17.6, "arrhenius_activation_energy_eV_at_250_C": {"r²SCAN+rVV10": 0.68, "rev-vdW-DF2": 0.6, "optB88-vdW": 0.94, "HSE06-D3(BJ)": 0.71}, "log10_rate_constant_per_second": {"r²SCAN+rVV10": [9.4, 11.0, 12.0], "rev-vdW-DF2": [10.4, 11.8, 12.7], "optB88-vdW": [6.3, 8.5, 9.9], "HSE06-D3(BJ)": [9.1, 10.8, 11.8], "spread": [4.1, 3.3, 2.8]}}, "log10_share_of_sites_taken_if_it_did_not_react": {"r²SCAN+rVV10": [-5.2, -6.8, -7.9], "rev-vdW-DF2": [-6.1, -7.6, -8.5], "optB88-vdW": [-2.1, -4.3, -5.8], "HSE06-D3(BJ)": [-4.9, -6.6, -7.7], "spread": [4.0, 3.3, 2.7]}}, "reactions": [{"equation": "O–H* + Ru(tmm)(CO)₃ → O–Ru(CO)₃(tmm·H)*"}, {"equation": "Ru(tmm)(CO)₃ → Ru(tmm)(CO)₂* + CO"}]}, "notes_on_the_results": {"doubts": ["D3's coefficients for Mo switch near these structures, by a step of about 0.17 eV for each such atom, so HSE06-D3(BJ)'s values are less sure."]}}, "run_times": ["annealing of the layer with the learned potential PET-MAD and D3(BJ), 2 runs (153 to 169 atoms): 882 to 1,121 s each on 16 vCPUs (AMD EPYC).", "search for the precursor's poses on the layer with the learned potential PET-MAD and D3(BJ), 2 runs (170 to 186 atoms): 797 to 998 s each on 16 vCPUs (Intel Xeon).", "search for the precursor's reaction in the layer with the learned potential PET-MAD and D3(BJ), 4 runs (170 to 186 atoms): 3,426 to 4,997 s each on 16 vCPUs (AMD EPYC, Intel Xeon).", "r²SCAN+rVV10 relaxation of a molecule in the DFT code, with the learned potential PET-MAD choosing the steps, 2 runs (2 to 17 atoms): 14 to 42 s each on 8 vCPUs (AMD EPYC).", "r²SCAN+rVV10 single point of a molecule in the DFT code, with a search for lower electronic states, 2 runs (2 to 17 atoms): 18 to 45 s each on 8 vCPUs (AMD EPYC).", "r²SCAN+rVV10 relaxation, with the learned potential PET-MAD choosing the steps, 23 runs (153 to 186 atoms): 30 to 1,508 s each on 16 vCPUs (AMD EPYC, Intel Xeon).", "anneals by molecular dynamics, and relaxations with a learned potential, and not DFT, 8 runs (170 to 186 atoms): 142 to 185 s each on one shared H100.", "r²SCAN+rVV10 single point, with a search for lower electronic states, 14 runs (153 to 186 atoms): 179 to 810 s each on 16 vCPUs (AMD EPYC, Intel Xeon).", "r²SCAN+rVV10 search for a saddle in the DFT code, with the learned potential PET-MAD choosing the steps, 8 runs (170 to 186 atoms): 284 to 2,273 s each on 16 vCPUs (AMD EPYC, Intel Xeon).", "rev-vdW-DF2 single point, with a search for lower electronic states, 2 runs (153 to 169 atoms): 68 to 216 s each on 16 vCPUs (AMD EPYC, Intel Xeon).", "optB88-vdW single point, with a search for lower electronic states, 2 runs (153 to 169 atoms): 72 to 75 s each on 16 vCPUs (AMD EPYC).", "HSE06-D3(BJ) single point, with a search for lower electronic states, 2 runs (153 to 169 atoms): 509 to 1,762 s each on 16 vCPUs (AMD EPYC, Intel Xeon).", "rev-vdW-DF2 single point of a molecule in the DFT code, with a search for lower electronic states, 2 runs (2 to 17 atoms): 12 to 36 s each on 8 vCPUs (AMD EPYC).", "optB88-vdW single point of a molecule in the DFT code, with a search for lower electronic states, 2 runs (2 to 17 atoms): 10 to 38 s each on 8 vCPUs (AMD EPYC).", "HSE06-D3(BJ) single point of a molecule in the DFT code, with a search for lower electronic states (17 atoms): 16 s on one H200.", "HSE06-D3(BJ) single point of a molecule in the DFT code, with a search for lower electronic states (2 atoms): 11 s on 8 vCPUs (AMD EPYC).", "rev-vdW-DF2 single points on 6 structures in the DFT code, with a search for lower electronic states, 2 runs (170 to 186 atoms): 478 to 1,054 s each on 16 vCPUs (AMD EPYC, Intel Xeon).", "optB88-vdW single points on 6 structures in the DFT code, with a search for lower electronic states, 2 runs (170 to 186 atoms): 414 to 466 s each on 16 vCPUs (AMD EPYC).", "HSE06-D3(BJ) single points on 6 structures in the DFT code, with a search for lower electronic states, 2 runs (170 to 186 atoms): 4,422 to 12,341 s each on 16 vCPUs (AMD EPYC, Intel Xeon).", "r²SCAN+rVV10 force constants by finite differences in the DFT code, 3 runs (153 to 170 atoms): 414 to 2,309 s each on 16 vCPUs (Intel Xeon).", "r²SCAN+rVV10 force constants by finite differences in the DFT code (17 atoms): 810 s on 8 vCPUs (AMD EPYC)."]}